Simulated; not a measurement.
{"formula": "NiIr2Ge3", "space_group": "R-3c", "property": "orbital make-up of the electronic states", "method": {"name": "r²SCAN, with Löwdin's projections of the states", "program": "our DFT code", "known_error": "In our tests on 61 crystals, our DFT code and VASP agreed within 0.05 eV on a centre and 1 point on a share nine times in ten, but another choice of orbitals often changes a share by 10 to 60% of itself, and typically moves a centre by 0.1 eV, or by 0.3 for an early metal's d and 0.7 for a metal's p."}, "notes": ["Our DFT code projects the states on free atoms' orbitals, made orthogonal by Löwdin's method, and our own script averages over energy, so counts and shares are approximate.", "A shell's centre is the mean energy of the middle 80% of its filled states, over all its element's atoms, and its marks are the means around their 10% and 90% points. Its count includes its share of the bonds, so a formally empty shell has one too.", "Energies are from the Fermi level, and states are counted down to −12 eV, or −17 for Ge 4s and Ge 4p. A shell may have gaps between its marks, so its centre is a mean and needn't be a level. Weight in a distant band can pull a mark far out, and the centre too.", "Densities of states are of both spins, and are converged to about 5%, except beside narrow peaks and in dips. Those at the Fermi level are averaged over about 0.1 eV, so beside a steep edge they take in its tail.", "The rest of the states lies in shells that aren't named, such as most elements' outer s, or in no orbital, as between the atoms. Most metals' empty p shells aren't projected on, so their neighbours' counts and shares take in part of that weight.", "These states are calculated without spin–orbit coupling, which would split Ir 5d."], "values": {"filled_shells": {"Ni 3d": {"electrons_per_atom": 8.9, "centre_eV": -1.99, "lower_mark_eV": -3.9, "upper_mark_eV": -1.0}, "Ir 5d": {"electrons_per_atom": 8.1, "centre_eV": -3.29, "lower_mark_eV": -6.1, "upper_mark_eV": -1.2}, "Ge 4s": {"electrons_per_atom": 1.5, "centre_eV": -9.25, "lower_mark_eV": -11.2, "upper_mark_eV": -4.1}, "Ge 4p": {"electrons_per_atom": 2.7, "centre_eV": -4.11, "lower_mark_eV": -7.4, "upper_mark_eV": -1.3}}, "states_at_the_fermi_level_per_eV_per_atom": 0.39, "mean_states_per_eV_per_atom_in_ranges_from_the_fermi_level": {"−1.5 to 0 eV": 0.71, "−0.3 to 0 eV": 0.42, "0 to 0.3 eV": 0.34, "0 to 1.5 eV": 0.38}, "shares_at_the_fermi_level_percent": {"Ge 4p": 37, "Ir 5d": 34, "Ni 3d": 17, "Ge 4s": 6, "the rest": 6}, "states_at_the_fermi_level_per_eV_per_atom_of_its_element": {"Ni 3d": 0.39, "Ir 5d": 0.4, "Ge 4s": 0.044, "Ge 4p": 0.29}}, "structure": {"cell": {"a": 6.395, "c": 15.816}, "sites": [["Ni", "6b", 0, 0, 0], ["Ir", "12c", 0, 0, 0.1634], ["Ge", "18e", 0.3375, 0, 0.25]], "relaxed_in": "r²SCAN", "starting_structure": "a calculated one from the Alexandria database"}, "ground_state": {"method": "r²SCAN", "program": "our DFT code", "energy_above_hull_meV_per_atom": 45, "magnetic_order": "none"}, "notes_on_the_results": {"notes": ["Within 1.5 eV of the Fermi level the density of states, per eV and atom and averaged over about 0.1 eV, is highest (1.61) at −1.20 eV. Within 1.5 eV of the Fermi level it is lowest (0.29) at +0.80 eV."]}, "run_times": {"this_property": ["Our DFT code, r²SCAN single point with density of states (12 atoms, 7×7×7 k-mesh, 13×13×13 k-mesh for the density of states): 25 s on 16 vCPUs (AMD EPYC)."]}}